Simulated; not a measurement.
{"property": "binding of a point defect to a dislocation", "host": "SiC", "host_structure": "zinc-blende", "dislocation": "Lomer edge dislocation", "burgers_vector": "1/2⟨110⟩, 3.08 Å long", "line": "⟨110⟩", "glide_plane": "{001}", "core": "Si core", "form": "5/7 ring (rings as seen along the line)", "defect": "Fe in place of Si", "series": ["Substitutes for Si, and its vacancy, at the Lomer edge dislocation (Si core) in 3C-SiC, by defect", "Fe in place of Si at the dislocations of 3C-SiC, by dislocation"], "definition": "The defect's energy in the perfect crystal less that at its best place found at the core, each over the same cell without it, so that a positive value means attraction. The defect is defined by the atoms added and removed, and may take any shape. The main value has the Fermi level at the middle of each method's own gap, and on each side the charge that HSE06 makes stable there, among those found. The cores' own bands keep their filling.", "cell": "A periodic cell of 560 atoms, 12.3 Å long along the line, has two straight dislocations of opposite sign. Each lies 15 Å from the nearest other, and the cell was strained to cancel its mean stress, except along the line. The two cores are chemically unlike. One dislocation takes the defect.", "method": "Plane-wave PAW DFT in our DFT code, at 0 K, with no vibrations or spin–orbit coupling. Every run has a cutoff of 330 eV (the middle of its fade, and below the program's default for many elements) and Gaussian smearing of 0.01 eV. r²SCAN relaxed the structures, at its own lattice. The values in HSE06 and a dielectric-dependent r²SCAN hybrid (15.3% exact exchange, which is 1/ε∞ in r²SCAN) are single points on those. Each supercell's energy follows our DFT code's search for lower electronic states, magnetic ones included. The reference is a perfect supercell of 576 atoms with the same length along the line. Forces are under 0.02 eV/Å, at the k-point (¼, ¼, ¼). Charged cells have Kumagai and Oba's correction, with r²SCAN's static permittivity (a mean of 9.8), and the two cells are aligned by the potential at the atoms farthest from the cores. A charge counts only where our own test finds its carriers bound to the defect, and not spread through the cell or along a core. A carrier that only a hybrid's own relaxation would trap is missed.", "search": "At the core the learned potential PET-OMat made 53 relaxations, from unlike sites and from random leaps. At each charge of the main search another learned potential relaxed 30 starts. DFT relaxed 13 structures: the lowest of those and some sites picked for their strain or bonding, and at other charges its own lowest and some with a bond opened. The perfect crystal was searched likewise, with 5 in DFT.", "known_errors": "This kind of calculation missed its small check against measurements. In Si, r²SCAN binds neutral O 44% and neutral B 90% more strongly than measured, and neutral Au 53% more weakly, though measurements average over sites. A weaker check of sites, mostly against images of nitride alloys, passed with 9 of 10: in eight cases in GaN, AlN and diamond (four from one experiment) r²SCAN puts the solute on the observed side of the core, as its size alone would, and in GaN it picks the dislocation that gathers more Al, but not the one that gathers more Mg. Binding energies in other hosts, and the charge levels, are unchecked. In 15 repeats, a cell with 1.8 times the atoms changed r²SCAN's binding by 0.025 eV (3%) on average, and by up to 0.08 eV (20%) for a charged dopant in GaAs. In 5, a longer line changed it by 0.016 eV (1%) on average. In 29 random cases, two searches from different seeds, one twice as wide and neither with exchanges of atoms, gave main values within 0.05 eV in 25. For a vacancy and an interstitial in SiC they differed by 0.6 and 0.7 eV (19 and 66%). In 6 cases the energy at some charge differed by over 0.1 eV, so the other charges and the levels are less sure. On 67 bindings in 14 semiconductors, r²SCAN in VASP differed by 0.024 eV (2%) on average, and at most by 0.18 eV (43%), for Cu in InP. That leaves out five in which VASP ended in another spin state, and those in which it gave no value. In 58 tests of r²SCAN, PBEsol and RPBE on small cells, these settings gave forces within 0.5% of those at 600 eV with the default cores.", "doubts": ["Some of these results are doubtful; see the notes after them."], "charge": {"at_the_core": -1, "in_the_perfect_crystal": -1}, "binding_energy_eV": {"r²SCAN": 1.01, "HSE06": 1.1, "dielectric-dependent r²SCAN hybrid": 1.1}, "by_charge": {"+2": {"r²SCAN at the core": "3 C + 1 Si at 1.78–2.45 Å, 2.0 μB, but not stable while the clean core is neutral, so the core itself may hold these carriers", "r²SCAN in the perfect crystal": "4 C at 1.88–1.89 Å, 2.0 μB"}, "+1": {"r²SCAN at the core": "4 C at 1.96–2.23 Å, 3.0 μB", "r²SCAN in the perfect crystal": "4 C at 1.88–1.89 Å, 1.0 μB", "binding_eV": {"r²SCAN": 0.84, "HSE06": 1.11}}, "0": {"r²SCAN at the core": "4 C at 2.00–2.27 Å, 4.0 μB", "r²SCAN in the perfect crystal": "4 C at 1.97 Å, 4.0 μB", "binding_eV": {"HSE06": 1.22}}, "−1": {"r²SCAN at the core": "4 C at 2.04–2.28 Å, 5.0 μB", "r²SCAN in the perfect crystal": "4 C at 2.00 Å, 5.0 μB", "binding_eV": {"r²SCAN": 1.01, "HSE06": 1.1}}, "−2": {"r²SCAN at the core": "leaves electrons in a band", "r²SCAN in the perfect crystal": "leaves electrons in a band"}}, "charge_levels": {"about": "Transitions between the charges that count, in eV above the perfect crystal's valence edge, so with no shallow, hydrogen-like ones. HSE06 has only the charges that r²SCAN makes stable in or near its gap, at the core or in the crystal. The core's are given only within the window in which the clean core stays neutral, as judged by the clean array's bands and by opening a bond to trap two carriers.", "HSE06": {"crystal's_gap": 2.23, "in_the_perfect_crystal": {"+2/+1": 0.12, "+1/0": 0.57, "0/−1": 0.97}, "window": [0.34, 2.18], "at_the_core": {"+1/0": 0.46, "0/−1": 1.09}, "binding_eV_with_the_Fermi_level_at_the_window's_ends": [1.11, 1.1]}}, "by_place": {"about": "r²SCAN's binding at each unlike place that it relaxed, with the charge 0 there and in the perfect crystal. ", "columns": ["x from the core's middle (Å)", "y", "the clean site's volume (% over the crystal's)", "nearest atoms", "binding (eV)"], "rows": [[-1.8, 0.3, 14.5, "4 C at 2.00–2.27 Å"], [0.0, 2.4, 12.6, "4 C at 2.02–2.11 Å"], [-1.2, -2.2, 13.5, "3 C + 1 Si at 1.89–2.36 Å"], [-7.8, 4.9, 0.0, "4 C at 1.93–1.99 Å", 0.17, "between the dislocations"], [0.0, -4.4, -11.1, "4 C at 1.86–1.91 Å"]]}, "structures_in_r²SCAN": {"about": "Of the main states. Atoms are given in Å from the guest, with z along the line, and at the core y normal to {001}. The crystal's nearest neighbours are 1.89 Å apart. A Löwdin charge depends on its basis, and suits only a comparison of the two places.", "clean_core": {"period_ang": 3.08, "in_6.16_ang_of_line": {"rings_of_3_4_5_or_7_atoms": {"5": 4, "7": 4}, "atoms_without_their_four_usual_neighbours": {"Si bonded to 3 C and 1 Si": 4}}, "shortest_and_longest_bonds_ang": {"Si–C": [1.8, 2.18], "Si–Si": [2.3, 2.3]}, "least_and_greatest_bond_angle_deg": [97, 129]}, "at_the_core": {"ang_from_the_core's_middle": 1.9, "side": "level with its middle", "clean_site's_Voronoi_volume_percent_over_the_crystal's": 14.5, "clean_site's_neighbours": {"C": 4}, "electron's_potential_energy_at_the_clean_site_over_the_far_atoms'_eV": -0.41, "nearest_atoms": "4 C at 2.04–2.28 Å", "ang_off_its_site": 0.11, "host_atoms_that_moved_over_0.3_bonds": 0, "Lowdin_charge_e": 1.37, "moment_added_to_the_cell_muB": 5.0, "guest's_Hirshfeld_moment_muB": 3.77, "charge_correction_eV": 0.08, "atoms": ["Fe 0.00 0.00 0.00", "C -0.53 -1.14 1.61", "C -0.53 -1.14 -1.61", "C -1.66 1.21 0.00", "C 2.05 1.00 0.00", "Si 0.67 -2.49 1.54", "Si 0.66 -2.49 -1.54", "Si -0.15 -0.05 3.07", "Si -0.15 -0.05 -3.07", "Si -1.45 2.28 -1.52", "Si -1.45 2.28 1.52", "Si 1.89 2.11 -1.52", "Si 1.89 2.11 1.52", "Si -3.30 0.14 0.00"]}, "in_the_perfect_crystal": {"nearest_atoms": "4 C at 2.00 Å", "ang_off_its_site": 0.0, "host_atoms_that_moved_over_0.3_bonds": 0, "Lowdin_charge_e": 1.36, "moment_added_to_the_cell_muB": 5.0, "guest's_Hirshfeld_moment_muB": 3.64, "charge_correction_eV": 0.09, "atoms": ["Fe 0.00 0.00 0.00", "C 0.94 -0.67 -1.63", "C 0.94 -0.67 1.63", "C -1.89 -0.67 0.00", "C 0.00 2.00 0.00", "Si 0.01 -0.01 3.08", "Si 0.01 -0.01 -3.08", "Si -1.79 -2.51 0.00", "Si -2.67 -0.01 -1.53", "Si -2.67 -0.01 1.53", "Si -0.88 2.52 1.53", "Si -0.88 2.52 -1.53", "Si 1.77 2.52 0.00", "Si 0.90 -2.51 1.55", "Si 0.90 -2.51 -1.55", "Si 2.67 -0.01 -1.55", "Si 2.67 -0.01 1.55"]}}, "notes_on_the_results": {"doubts": ["So whatever happens over about 5 Å from a core may owe more to the cell than to a lone dislocation."]}, "run_times": ["r²SCAN relaxation of the host alone in the dipole's cell, with a search for lower electronic states, in our DFT code (560 atoms): 261 s on 16 vCPUs (AMD EPYC).", "a search of a defect's sites and shapes, with the learned potential PET-OMat, 2 runs (560 to 576 atoms): 178 to 243 s each on 16 vCPUs (AMD EPYC, Intel Xeon).", "r²SCAN relaxation of the defect in the dipole's cell, with a search for lower electronic states, in our DFT code, 13 runs (560 atoms): 29 to 45 s each on one H100.", "relaxations with a learned potential, and not DFT, 10 runs (560 to 576 atoms): 5 to 8 s each on one shared H100.", "HSE06 single point of the defect in the dipole's cell, with a search for lower electronic states, in our DFT code, 4 runs (560 atoms): 65 to 151 s each on one H100.", "HSE06 single point of the host alone in the dipole's cell, with a search for lower electronic states, in our DFT code (560 atoms): 32 s on one H100.", "r²SCAN relaxation of carriers that the clean core traps, in the dipole's cell, with a search for lower electronic states, in our DFT code, 2 runs (560 atoms): 277 to 365 s each on 16 vCPUs (AMD EPYC).", "dielectric-dependent r²SCAN hybrid single point of the defect in the dipole's cell, with a search for lower electronic states, in our DFT code (560 atoms): 115 s on one H100.", "dielectric-dependent r²SCAN hybrid single point of the host alone in the dipole's cell, with a search for lower electronic states, in our DFT code (560 atoms): 39 s on one H200.", "r²SCAN relaxation of the host alone in the perfect supercell, with a search for lower electronic states, in our DFT code (576 atoms): 245 s on 16 vCPUs (AMD EPYC).", "r²SCAN relaxation of the defect in the perfect supercell, with a search for lower electronic states, in our DFT code, 5 runs (576 atoms): 29 to 78 s each on one H100.", "HSE06 single point of the defect in the perfect supercell, with a search for lower electronic states, in our DFT code, 4 runs (576 atoms): 55 to 153 s each on one H100.", "HSE06 single point of the host alone in the perfect supercell, with a search for lower electronic states, in our DFT code (576 atoms): 29 s on one H200.", "dielectric-dependent r²SCAN hybrid single point of the defect in the perfect supercell, with a search for lower electronic states, in our DFT code (576 atoms): 94 s on one H100.", "dielectric-dependent r²SCAN hybrid single point of the host alone in the perfect supercell, with a search for lower electronic states, in our DFT code (576 atoms): 36 s on one H200."]}